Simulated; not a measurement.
{"material": "amorphous Si₆₂Y₂₆B₁₂ oxide", "family": "silicate glasses and oxynitrides", "design": {"base": "Si", "second": "B", "second_percent": 12, "third": "Y", "third_percent": 26, "fourth": null, "fourth_percent": 0, "nitrogen": 0}, "nominal_atomic_percent": {"B": 4.27, "O": 64.41, "Si": 22.06, "Y": 9.25}, "method": "One cell of this glass, which learned potentials quenched from the melt and DFT then relaxed. One cell's values scatter about the glass's. Springs kept the hot anions from pairing. So fast a quench leaves more disorder than a real glass has, and the composition may really crystallise or unmix. VASP then calculated the cells in r²SCAN+rVV10 at one k-point, without spin. A cell counts as relaxed if no force is over 0.15 eV/Å. A learned potential proposes how the ions follow a strain or a field, and directions in which it slides are pinned. That can leave one cell's modulus a fifth too high. The moduli are Voigt's averages, an upper bound. Neighbours are counted within 1.32 times the cation's usual distance to its three nearest anions, and their means are over the cations. The mean bond length averages each kind of bond's median. The formation energy is from the elements' crystals and molecules, whose runs had their own cutoff and k-meshes, with no correction. The electrons' responses are plain r²SCAN's. The spectrum is of independent electrons on a finer mesh, with the empty bands raised by HSE06's shift. Tauc's line is fitted where α is 30,000 to 200,000 per cm, and no gap is given where it ends well below the cells' lowest transitions. The index is at 633 nm, from ε∞ in a finite field, with that spectrum's dispersion.", "check_against_measurements": {"summary": "Against measurements on dense films and bulk glasses of oxides and oxynitrides, this method's mean error, and its root-mean-square error in a change, were: density 1% low and 5% (45 cases); Young's modulus 18% low and 21% (29 cases); index 1% high and 3% (34 cases); dielectric constant κ 3% low and 37% (76 cases); Tauc gap 13% low and 23% (31 cases, and 1 with no value). Over amorphous materials of all sorts, they were 1% high and 2% for 50 bond lengths, and 1% high and 13% for 53 coordination numbers. No formation energy or thermal conductivity was compared.", "properties": {"density": {"bar": "met", "least_change_taken_as_resolved": "12%"}, "Young's modulus": {"bar": "missed, with an error in a change of 21% (23% among films), against a bar of 11% and 64% for predicting no change", "least_change_taken_as_resolved": "26%"}, "refractive index": {"bar": "missed, with an error in a change of 4.1% among films, against a bar of 3.5% and 19% for predicting no change", "least_change_taken_as_resolved": "7%"}, "dielectric constant κ": {"bar": "missed, with an error in a change of 37% (45% among films), against a bar of 15% and 90% for predicting no change", "least_change_taken_as_resolved": "57%"}, "Tauc gap": {"bar": "missed, with an error in a change of 23%, against a bar of 9% and 39% for predicting no change", "least_change_taken_as_resolved": "26%"}, "mean bond length": {"bar": "missed, with an error in a change of 2.7% among films, against a bar of 2% and 22% for predicting no change", "least_change_taken_as_resolved": "4%"}, "mean coordination number": {"bar": "missed, with an error in a change of 13% (15% among films), against a bar of 10% and 69% for predicting no change", "least_change_taken_as_resolved": "17%"}}}, "atoms_in_the_cell": {"B": 4, "O": 65, "Si": 22, "Y": 10}, "density_g_per_cm3": 3.13, "mean_coordination": 4.528, "mean_bond_length_angstrom": 1.864, "formation_energy_ev_per_atom": -3.147, "static_dielectric_constant": 8.985, "refractive_index": 1.63, "tauc_gap_ev": 6.431, "electronic_dielectric_constant": 2.617, "hse06_gap_between_levels_at_gamma_ev": 5.963, "failures": ["It gave no elastic constants. They came out unstable, which this method's noise can cause."], "structure_from_the_learned_potential": {"cubic_cell_side_angstrom": 11.15, "positions_angstrom": {"B": [[0.888, 5.088, 2.335], [0.318, 7.502, 1.858], [6.717, 3.568, 8.565], [10.458, 3.371, 9.392]], "O": [[6.622, 4.986, 8.632], [5.06, 1.777, 0.741], [8.756, 6.921, 4.075], [10.942, 4.432, 8.606], [2.18, 5.302, 10.26], [1.249, 2.728, 7.322], [9.461, 1.901, 1.863], [5.723, 1.813, 5.531], [10.376, 8.256, 1.568], [8.0, 2.763, 4.851], [8.76, 10.382, 1.559], [3.137, 10.311, 2.338], [9.457, 0.299, 3.782], [7.267, 3.097, 0.888], [2.886, 8.633, 4.302], [7.047, 0.843, 2.696], [7.049, 0.505, 10.835], [0.366, 9.991, 9.084], [4.966, 6.845, 1.82], [9.232, 9.065, 10.505], [0.108, 6.137, 1.789], [8.649, 4.469, 3.059], [11.091, 10.628, 0.582], [7.615, 6.324, 1.763], [9.849, 2.325, 8.795], [10.473, 3.85, 5.948], [0.557, 1.511, 3.674], [10.657, 0.043, 5.828], [3.601, 3.993, 6.93], [2.575, 2.973, 0.687], [10.73, 3.374, 10.753], [9.354, 10.207, 7.756], [7.157, 7.317, 5.947], [9.846, 7.474, 6.506], [3.439, 1.442, 7.043], [1.401, 5.31, 6.624], [8.04, 0.676, 6.331], [5.81, 8.734, 8.489], [8.616, 9.386, 5.254], [0.718, 10.032, 3.661], [4.518, 3.539, 2.671], [2.086, 5.229, 2.872], [6.378, 5.282, 3.862], [6.704, 8.738, 1.101], [4.447, 4.242, 0.024], [3.944, 10.984, 5.104], [3.316, 7.705, 10.246], [5.432, 11.053, 7.285], [7.088, 3.038, 7.363], [1.52, 8.053, 2.182], [7.938, 7.274, 8.718], [4.866, 9.84, 10.888], [3.051, 2.973, 9.242], [3.325, 6.348, 8.109], [6.401, 6.694, 10.674], [1.017, 1.076, 10.114], [5.438, 9.26, 3.775], [8.694, 5.245, 10.277], [6.38, 2.773, 9.605], [0.903, 7.253, 9.058], [0.157, 3.892, 2.25], [2.289, 9.985, 10.956], [3.97, 6.127, 5.634], [3.447, 9.816, 8.623], [4.51, 8.777, 6.336]], "Si": [[2.85, 2.779, 7.66], [3.0, 5.505, 6.735], [2.085, 9.339, 3.036], [7.8, 5.859, 3.335], [9.069, 10.575, 6.221], [9.851, 9.531, 0.753], [8.617, 0.589, 2.404], [4.763, 9.644, 7.708], [4.249, 9.381, 4.8], [7.279, 2.067, 6.089], [6.548, 2.005, 11.046], [3.533, 9.312, 10.205], [0.954, 10.641, 10.411], [4.638, 0.795, 6.183], [2.986, 3.965, 10.5], [4.195, 3.094, 1.178], [0.334, 4.162, 7.104], [7.506, 6.049, 9.648], [8.64, 7.738, 5.505], [2.328, 6.717, 9.422], [11.044, 0.148, 4.191], [6.342, 7.162, 1.101]], "Y": [[10.114, 3.074, 4.052], [6.69, 3.071, 3.103], [9.245, 4.36, 0.918], [5.338, 10.383, 1.907], [7.05, 9.51, 10.191], [4.116, 5.779, 3.409], [10.141, 8.142, 8.526], [11.006, 0.742, 8.089], [5.778, 6.85, 7.286], [0.467, 1.944, 1.046]]}}, "structure_relaxed_by_dft": {"cubic_cell_side_angstrom": 11.118, "positions_angstrom": {"B": [[0.903, 5.082, 2.342], [0.288, 7.49, 1.883], [6.718, 3.582, 8.49], [10.415, 3.432, 9.43]], "O": [[6.649, 4.998, 8.542], [5.106, 1.787, 0.713], [8.721, 6.962, 4.045], [10.937, 4.467, 8.628], [2.171, 5.278, 10.252], [1.18, 2.718, 7.298], [9.438, 1.888, 1.965], [5.673, 1.824, 5.481], [10.288, 8.238, 1.671], [7.984, 2.706, 4.781], [8.687, 10.383, 1.469], [3.169, 10.263, 2.312], [9.432, 0.083, 3.746], [7.307, 3.125, 0.848], [2.965, 8.528, 4.224], [7.016, 0.829, 2.69], [7.113, 0.554, 10.73], [0.352, 9.994, 9.04], [4.959, 6.865, 1.787], [9.263, 8.997, 10.486], [0.094, 6.118, 1.788], [8.642, 4.498, 3.071], [11.09, 10.548, 0.619], [7.61, 6.32, 1.733], [9.762, 2.401, 8.843], [10.341, 3.875, 5.998], [0.494, 1.478, 3.791], [10.544, 11.065, 5.881], [3.55, 3.976, 6.925], [2.574, 2.935, 0.694], [10.727, 3.418, 10.785], [9.176, 10.173, 7.844], [7.184, 7.088, 5.994], [9.864, 7.472, 6.481], [3.37, 1.422, 6.965], [1.364, 5.303, 6.593], [7.986, 0.686, 6.332], [5.824, 8.709, 8.425], [8.421, 9.316, 5.353], [0.798, 9.977, 3.751], [4.527, 3.546, 2.644], [2.1, 5.251, 2.869], [6.351, 5.287, 3.818], [6.716, 8.696, 0.964], [4.435, 4.211, 11.102], [3.948, 10.923, 5.038], [3.341, 7.696, 10.251], [5.397, 11.041, 7.247], [7.067, 3.05, 7.288], [1.5, 8.05, 2.143], [7.948, 7.316, 8.753], [4.895, 9.882, 10.773], [2.996, 2.916, 9.21], [3.294, 6.328, 8.103], [6.353, 6.54, 10.621], [0.928, 1.102, 10.119], [5.508, 9.217, 3.721], [8.722, 5.221, 10.2], [6.362, 2.806, 9.536], [0.917, 7.264, 9.107], [0.187, 3.878, 2.29], [2.311, 10.006, 10.88], [3.956, 6.108, 5.637], [3.43, 9.732, 8.539], [4.551, 8.74, 6.268]], "Si": [[2.787, 2.746, 7.623], [2.963, 5.491, 6.722], [2.114, 9.293, 3.02], [7.773, 5.881, 3.319], [8.944, 10.501, 6.283], [9.818, 9.487, 0.78], [8.589, 0.554, 2.428], [4.766, 9.606, 7.645], [4.302, 9.329, 4.73], [7.231, 2.066, 6.032], [6.583, 2.04, 10.968], [3.552, 9.308, 10.141], [0.942, 10.623, 10.382], [4.595, 0.793, 6.127], [2.958, 3.922, 10.461], [4.203, 3.08, 1.158], [0.289, 4.173, 7.108], [7.515, 6.029, 9.595], [8.602, 7.672, 5.529], [2.34, 6.705, 9.442], [10.988, 0.073, 4.251], [6.33, 7.128, 1.03]], "Y": [[10.094, 3.103, 4.078], [6.695, 3.071, 3.038], [9.257, 4.46, 0.938], [5.385, 10.33, 1.843], [7.123, 9.552, 10.05], [4.12, 5.814, 3.394], [10.137, 8.107, 8.524], [10.837, 0.77, 8.112], [5.705, 6.793, 7.27], [0.444, 1.943, 1.084]]}}, "run_times": ["melt and quench on the learned potential PET-MAD-S 1.6 (with VASP's single points, to correct its pressure), 6 runs (101 to 104 atoms): 5,390 to 8,286 s each on 4 vCPUs (AMD EPYC).", "r²SCAN+rVV10 relaxation in VASP, 6 runs (101 to 104 atoms): 286 to 1,042 s each on 16 vCPUs (AMD EPYC, Intel Xeon).", "r²SCAN response to a field in VASP, 4 runs (101 to 104 atoms): 1,178 to 2,266 s each on 16 vCPUs (AMD EPYC, Intel Xeon).", "r²SCAN response to a field in VASP (again, by damped steps, as the Born charges had missed their sum rule), 2 runs (101 atoms): 1,449 to 2,068 s each on 16 vCPUs (AMD EPYC, Intel Xeon).", "r²SCAN+rVV10 force constants in VASP, 4 runs (101 to 104 atoms): 749 to 894 s each on 16 vCPUs (AMD EPYC).", "r²SCAN+rVV10 elastic constants in VASP, with no result, 2 runs: 980 to 1,114 s each on 16 vCPUs (AMD EPYC).", "HSE06 levels in VASP, 4 runs (101 to 104 atoms): 202 to 273 s each on 16 vCPUs (AMD EPYC).", "r²SCAN optical spectrum in VASP, 4 runs (101 to 104 atoms): 653 to 842 s each on 16 vCPUs (AMD EPYC, Intel Xeon).", "r²SCAN+rVV10 elastic constants in VASP, 4 runs (101 to 104 atoms): 1,085 to 1,480 s each on 16 vCPUs (AMD EPYC, Intel Xeon)."]}